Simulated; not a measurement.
{"formula": "Y3Si5ON9", "space_group": "Pbcm", "property": "surface energy and band edges", "of": {"face": "(0 1 1)", "terminations": ["Y (out of YSiN3), with N at 0.50 Å, N at 0.66 Å and YN at 1.08 Å beneath it as cut", "SiO, with N at 0.71 Å, SiN3 (out of YSiN3) at 0.90 Å and SiN at 1.28 Å beneath it as cut"]}, "method": {"name": "r²SCAN on a slab", "program": "dft"}, "notes": ["The cut isn't flat, but goes round some atoms.", "The slab's two sides differ, so its energy and stress are their means, and any pair of numbers is in the order of the terminations.", "The slab is bare and stoichiometric. A learned potential (PET-OMat) chose its cut.", "The remaining notes are on the crystal's structure and ground state.", "The gap in r²SCAN is typically 20 to 30% too narrow, by our tests."], "caution": "Some of these results are doubtful; see the notes after them.", "values": {"mean_surface_energy_J_per_m2": null, "ionisation_energy_eV": null, "electron_affinity_eV": null}, "structure": {"cell": {"a": 4.974, "b": 16.15, "c": 10.664}, "sites": [["Y", "4d", 0.2961, 0.204, 0.25], ["Y", "8e", 0.3375, 0.0999, 0.5713], ["Si", "4c", 0.8176, 0.25, 0], ["Si", "4d", 0.2511, 0.83, 0.25], ["Si", "4d", 0.3901, 0.027, 0.25], ["Si", "8e", 0.1042, 0.5762, 0.1037], ["O", "4d", 0.0818, 0.3329, 0.25], ["N", "4a", 0, 0, 0], ["N", "4d", 0.0588, 0.0629, 0.25], ["N", "4d", 0.404, 0.9242, 0.25], ["N", "8e", 0.0231, 0.1706, 0.056], ["N", "8e", 0.3895, 0.7176, 0.621], ["N", "8e", 0.4471, 0.5676, 0.1203]], "relaxed_in": "r²SCAN", "starting_structure": "a measured one from the Crystallography Open Database", "slab": {"atoms": 216, "thickness_A": 26.7, "surface_cell": {"a": 4.97, "b": 19.35, "gamma": 90.0}}}, "ground_state": {"method": "r²SCAN", "program": "dft", "energy_above_hull_meV_per_atom": 0, "magnetic_order": "none"}, "notes_on_the_results": {"notes": ["As cut, the slab has an electric field inside, from a polar cut or from charge that passes between its sides, and it wasn't relaxed. Another termination of this face needn't have one. Such a field tilts a slab's levels, and makes its energy depend on its thickness. So its figures are unreliable, and none is given as a value.", "The cut breaks 10.4 Y–N (2.33 to 2.90 Å), 6.2 Si–N (1.72 to 1.77 Å) and 3.1 Y–O (2.34 to 2.54 Å) bonds per nm², for the two new faces together."], "on_the_method": {"known_error": "None applies, since it gives no value."}}, "run_times": {"this_property": ["The learned potential PET-OMat, first guess at the structure, which DFT may not use (72 atoms): 14 s on 4 vCPUs (AMD EPYC).", "The learned potential PET-OMat, screening and relaxations of candidate slabs, 7 runs: from 12 s (at most 128 atoms) to 8.5 min (at most 200 atoms, 1 face) on 16 vCPUs (AMD EPYC), summing to 27 min.", "r²SCAN single point, 20 runs: from 13 s (72 atoms, 20 k-points) to 14 min (216 atoms, 33 k-points, cell with vacuum) on 16 vCPUs (AMD EPYC), summing to 59 min.", "r²SCAN single point (216 atoms, 33 k-points, cell with vacuum): 8.9 min on 32 vCPUs (AMD EPYC).", "r²SCAN relaxation in a fixed cell, 2 runs (8 k-points, cell with vacuum, 6 steps): 37 s (72 atoms) and 84 s (144 atoms) on 16 vCPUs (AMD EPYC).", "r²SCAN single point with band energies, 3 runs: from 12 s (72 atoms, 20 k-points, bands at 1 k-point) to 3.0 min (144 atoms, 10 k-points, bands at 18 k-points, cell with vacuum) on 16 vCPUs (AMD EPYC), summing to 3.5 min.", "HSE06 single point (72 atoms, 8 k-points): 39 s on 32 vCPUs (AMD EPYC).", "HSE06 single point (72 atoms, 6 k-points, cell with vacuum): 2.0 min on 16 vCPUs (AMD EPYC).", "Together these used 30 vCPU-hours.", "These runs were for 6 cuts of its faces together."]}}